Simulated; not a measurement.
{"series": "Ti(CH3CH(CH2)O)(CH3CH(CH3)O)3*, on the clean faces of conductors", "what_changes": "the face", "about": "These values are gathered from the members' own records, and the series may have further members that aren't given here. A pair of members is compared in the methods that have both. The methods disagree on it if two put it in opposite orders, each by more than any stated margin, and it's otherwise too close to tell if one is within that margin. Signs are counted likewise. A percentage is null where the mean size is within the margin. Agreement between methods doesn't show that they're right.", "quantities": [{"quantity": "the energy of Ti(solid) + 12 CH4(g) + 4 H2O(g) → Ti(CH3CH(CH2)O)(CH3CH(CH3)O)3* + 14.5 H2(g), in eV", "methods_and_checks": ["Plane-wave PAW DFT. rev-vdW-DF2 made the structures and vibrations, from starts that learned potentials proposed, and r²SCAN+rVV10, optB88-vdW and RPBE are single points on those structures. optB88-vdW is close kin to rev-vdW-DF2, so their agreement shows little, and RPBE has no dispersion, so it binds large fragments too weakly. A star marks what is adsorbed. Each fragment is alone in its cell on a clean face, where a film that grows is crowded and rough. Energies are electronic, with no zero-point energy unless they say so. Against 9 binding energies of H, O and small molecules on Ru, Rh and Ir, derived from measurements, the mean absolute error was 0.33 eV (29% of the mean size) in rev-vdW-DF2, 0.49 (43%) in r²SCAN+rVV10, 0.33 (29%) in optB88-vdW and 0.29 (25%) in RPBE. In rev-vdW-DF2, all of them were too strong. RPBE's error is mostly that of NH₃ and two alkanes, which it binds too weakly or not at all. In rev-vdW-DF2, 7 differences between them of over 0.2 eV (0.61 on average) were 25% off, and 100% had the right sign. So rev-vdW-DF2 missed our pass mark (0.2 eV and 25%, with differences under 50% off and 85% right in sign). Trends between faces are barely tested. No measured case had a halogen, a precursor or a large ligand, or was on Mo or a compound. In all 26 whole reactions that were checked against tabulated enthalpies (of metal halides, carbonyls and RuO₄), all four methods put the way from the gaseous precursor to the film too far uphill, by a mean 1.6 to 1.9 eV a molecule (47% to 57% of the mean size). Their spread doesn't show this error, and how it's shared among the steps is unknown."], "members": [{"member": "C54-TiSi₂(131)", "rev-vdW-DF2": 0.91, "r²SCAN+rVV10": 1.47, "optB88-vdW": 0.29, "RPBE": 6.39}, {"member": "Ti₅Si₃(0001)", "note": "It has no spin in r²SCAN+rVV10, which would make the slab a stronger magnet. Its energy includes rev-vdW-DF2's change with spin less the clean slab's, of -0.01 eV. It had the program's warning on its electronic state: changed order, unconfirmed state.", "rev-vdW-DF2": 0.57, "r²SCAN+rVV10": 1.14, "optB88-vdW": -0.04, "RPBE": 6.45}], "agreement": {"margin": 0.05, "all methods but RPBE": {"on_each_member's_sign": {"agree": 1, "disagree": 0, "too_close_to_tell": 1}, "on_each_pair's_order": {"agree": 1, "disagree": 0}}, "all methods": {"on_each_member's_sign": {"agree": 1, "disagree": 0, "too_close_to_tell": 1}, "on_each_pair's_order": {"agree": 0, "disagree": 1}}, "r²SCAN+rVV10 against rev-vdW-DF2": {"on_each_member's_sign": {"agree": 2, "disagree": 0}, "on_each_pair's_order": {"agree": 1, "disagree": 0}, "mean_difference": 0.565, "mean_absolute_difference_as_percent_of_the_mean_size": 76.4, "mean_absolute_difference_in_changes_between_members_as_percent_of_their_mean_size": 2.9}, "optB88-vdW against rev-vdW-DF2": {"on_each_member's_sign": {"agree": 1, "disagree": 0, "too_close_to_tell": 1}, "on_each_pair's_order": {"agree": 1, "disagree": 0}, "mean_difference": -0.615, "mean_absolute_difference_as_percent_of_the_mean_size": 83.1, "mean_absolute_difference_in_changes_between_members_as_percent_of_their_mean_size": 2.9}, "RPBE against rev-vdW-DF2": {"on_each_member's_sign": {"agree": 2, "disagree": 0}, "on_each_pair's_order": {"agree": 0, "disagree": 1}, "mean_difference": 5.68, "mean_absolute_difference_as_percent_of_the_mean_size": 767.6, "mean_absolute_difference_in_changes_between_members_as_percent_of_their_mean_size": 117.6}}}]}